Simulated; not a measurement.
{"pair": "C–Te", "atomic_numbers": [6, 52], "series": ["Short-range repulsion between C and another atom", "Short-range repulsion between Te and another atom"], "about": "The energy of two neutral atoms as they're pushed together, over that of the separate atoms in the same method. It sets how an ion scatters and slows in plasma etching, sputtering and implantation. Each value is that of the lowest electronic state found with the nuclei at rest. A real collision can be too fast to stay in that state, and can eject electrons, and in a solid the neighbours change the last few eV.", "method": "All-electron calculations in PySCF, spin-unrestricted, with scalar relativity (spin-free X2C), Gaussian nuclei, density fitting and no spin–orbit coupling. The basis is Dyall's uncontracted all-electron triple-zeta one, to which we added even-tempered diffuse functions, and d and f functions in its gaps. It has no counterpoise correction. Of the functionals, r²SCAN is the main one, and only ωB97M-V has a term for dispersion.", "search": "At each distance r²SCAN searched the spins and the numbers of filled σ, π, δ and φ orbitals, in the like double-zeta basis, with real orbitals and the symmetry C2v. It moved one electron at a time, tried the neighbouring distances' configurations and orbitals, and tried opposite spins on the two atoms. The other methods ranked up to twelve of its configurations within 2 eV of its lowest, in that basis. Its own lowest few and each of theirs were then run in the triple-zeta basis, where each method gives its lowest. They all start from r²SCAN's orbitals, so they can miss a state that it puts higher or lacks, as where Hartree–Fock would part the two spins further, or slide into another of the same symmetry. No solution's stability was tested, so one may be a saddle point, and too high. For each free atom, up to eight within 2 eV were run in every method. A d-block atom was also run from every high-spin filling of its s and d orbitals, and of their hybrids. Under about 100 eV, Hartree–Fock then made a like search of its own for the pair, and gives the lower of its two results. MP2 and CCSD(T) weren't run on that search's states.", "correlated_methods": "CCSD(T) is unrestricted MP2 in the triple-zeta basis, plus the difference between CCSD(T) and MP2 in the double-zeta one, without its highest empty orbitals. For the pair it's the lowest over the configurations that are lowest in r²SCAN, ωB97M-V or MP2. A run with an amplitude over 0.6 has broken down, and isn't counted, for the pair or for an atom. CCSD(T) also needs the same Hartree–Fock determinant in both bases. So under 100 eV it isn't given where a jump in the difference between their MP2 correlation energies suggests otherwise, as at about 0.2% of points. MP2 and CCSD(T) correlate the outer 30 of the 58 electrons, and are given only at distances where a gap still lies between those and the rest. In MP2 tests of four heavy pairs that freeze shallow shells, that raised the repulsion by up to 4% at 20 to 110 eV, and by up to 16% at a few eV.", "formulas": "ZBL, Kr–C and Molière aren't calculations of this pair. They're the general screened Coulomb formulas that simulators of sputtering and implantation use, with the last two on Firsov's screening length, as in SDTrimSP's manual (Mutzke et al., report IPP 2019-02).", "numerical_checks": "A sample of 89 pairs was searched again, about twice as widely. Atoms with open d shells are the hardest to search, and there is one such atom in 39 of those pairs, and two in 14. Of the sample's 1845 distances, the second search was over 0.05 eV lower at 5 (at worst by 0.08 eV, for Mg–La at 2.2 Å, or 4% of its energy of 2.11 eV), and the first at 4 (at worst by 0.12 eV, for Br–Zr at 2 Å, or 7.1% of its energy of -1.67 eV). At 24 test geometries of 12 pairs, a much finer grid, exact integrals on the same density, and dropping fewer nearly dependent functions each moved r²SCAN's repulsion by at most 0.004 eV, and at most 0.7%.", "lab_check": "This sort of pair hasn't been checked against measurements, which we have only for pairs of noble gases. Pairs of noble gases missed our check against 26 curves of 14 pairs, which were fitted to the scattering of fast beams between 1954 and 1974, and mostly come from one review (Leonas, Sov. Phys. Usp. 15, 266 (1973)). At the middles of those curves, from 0.4 to 78 eV, r²SCAN's closest approach is off by a mean 5.4% (the mark was 5%, the signed mean is +3.7% and the worst 13%), CCSD(T)'s by 5.4% and the ZBL formula's by 9.7%. In its changes between pairs, of a mean 0.61 Å, r²SCAN is off by 21% (the mark was a third), with the right sign in 219 of the 222 over 0.1 Å.", "free_atoms_in_r²SCAN": {"C": {"spin": 2, "highest_filled_level_eV": -6.57}, "Te": {"spin": 2, "highest_filled_level_eV": -5.5}}, "energies_eV": [{"distance_Å": 0.15, "r²SCAN": 10229.8, "LDA": 10218.0, "PBE0": 10228.0, "ωB97M-V": 10230.6, "Hartree–Fock": 10241.7, "MP2": 10233.3, "CCSD(T)": 10234.4, "ZBL": 10339.3, "Kr–C": 10067.6, "Molière": 9664.6}, {"distance_Å": 0.2, "r²SCAN": 5964.3, "LDA": 5953.7, "PBE0": 5963.2, "ωB97M-V": 5965.6, "Hartree–Fock": 5975.9, "MP2": 5968.5, "CCSD(T)": 5969.5, "ZBL": 5934.3, "Kr–C": 5789.1, "Molière": 5607.8}, {"distance_Å": 0.25, "r²SCAN": 3711.5, "LDA": 3702.5, "PBE0": 3710.7, "ωB97M-V": 3712.4, "Hartree–Fock": 3721.0, "MP2": 3713.9, "CCSD(T)": 3714.9, "ZBL": 3699.6, "Kr–C": 3632.0, "Molière": 3584.2}, {"distance_Å": 0.3, "r²SCAN": 2440.2, "LDA": 2432.1, "PBE0": 2439.7, "ωB97M-V": 2441.1, "Hartree–Fock": 2448.8, "MP2": 2441.7, "CCSD(T)": 2442.7, "ZBL": 2438.3, "Kr–C": 2410.6, "Molière": 2445.3}, {"distance_Å": 0.35, "r²SCAN": 1692.3, "LDA": 1684.7, "PBE0": 1691.9, "ωB97M-V": 1693.4, "Hartree–Fock": 1700.7, "MP2": 1693.6, "CCSD(T)": 1694.6, "ZBL": 1674.5, "Kr–C": 1664.9, "Molière": 1746.6}, {"distance_Å": 0.4, "r²SCAN": 1225.5, "LDA": 1218.4, "PBE0": 1225.2, "ωB97M-V": 1226.6, "Hartree–Fock": 1232.5, "MP2": 1226.9, "CCSD(T)": 1227.9, "ZBL": 1187.5, "Kr–C": 1184.9, "Molière": 1289.3}, {"distance_Å": 0.45, "r²SCAN": 908.3, "LDA": 901.9, "PBE0": 907.8, "ωB97M-V": 909.1, "Hartree–Fock": 914.6, "MP2": 909.2, "CCSD(T)": 909.9, "ZBL": 864.2, "Kr–C": 863.7, "Molière": 975.1}, {"distance_Å": 0.5, "r²SCAN": 679.6, "LDA": 673.7, "PBE0": 679.1, "ωB97M-V": 680.4, "Hartree–Fock": 685.7, "MP2": 680.4, "CCSD(T)": 681.1, "ZBL": 642.6, "Kr–C": 642.1, "Molière": 750.8}, {"distance_Å": 0.6, "r²SCAN": 388.8, "LDA": 384.0, "PBE0": 388.5, "ωB97M-V": 389.5, "Hartree–Fock": 394.1, "MP2": 389.1, "CCSD(T)": 390.0, "ZBL": 373.7, "Kr–C": 372.2, "Molière": 462.6}, {"distance_Å": 0.7, "r²SCAN": 231.5, "LDA": 227.6, "PBE0": 231.4, "ωB97M-V": 232.3, "Hartree–Fock": 236.6, "MP2": 231.9, "CCSD(T)": 232.7, "ZBL": 228.9, "Kr–C": 226.9, "Molière": 295.1}, {"distance_Å": 0.8, "r²SCAN": 144.2, "LDA": 141.0, "PBE0": 144.1, "ωB97M-V": 144.8, "Hartree–Fock": 148.4, "MP2": 144.4, "CCSD(T)": 145.1, "ZBL": 145.7, "Kr–C": 143.7, "Molière": 192.7}, {"distance_Å": 0.9, "r²SCAN": 93.17, "LDA": 90.31, "PBE0": 93.06, "ωB97M-V": 93.65, "Hartree–Fock": 97.0, "MP2": 92.95, "CCSD(T)": 93.8, "ZBL": 95.52, "Kr–C": 93.77, "Molière": 128.0}, {"distance_Å": 1.0, "r²SCAN": 60.21, "LDA": 57.36, "PBE0": 60.04, "ωB97M-V": 60.34, "Hartree–Fock": 63.95, "MP2": 59.33, "CCSD(T)": 60.37, "ZBL": 64.14, "Kr–C": 62.62, "Molière": 86.15}, {"distance_Å": 1.1, "r²SCAN": 37.27, "LDA": 34.52, "PBE0": 36.93, "ωB97M-V": 37.12, "Hartree–Fock": 41.09, "MP2": 36.16, "CCSD(T)": 37.16, "ZBL": 43.93, "Kr–C": 42.59, "Molière": 58.57}, {"distance_Å": 1.2, "r²SCAN": 21.49, "LDA": 19.06, "PBE0": 21.22, "ωB97M-V": 21.33, "Hartree–Fock": 25.06, "MP2": 20.46, "CCSD(T)": 21.37, "ZBL": 30.61, "Kr–C": 29.37, "Molière": 40.15}, {"distance_Å": 1.3, "r²SCAN": 10.99, "LDA": 8.826, "PBE0": 10.78, "ωB97M-V": 10.85, "Hartree–Fock": 14.36, "MP2": 10.06, "CCSD(T)": 10.87, "ZBL": 21.66, "Kr–C": 20.49, "Molière": 27.72}, {"distance_Å": 1.4, "r²SCAN": 4.197, "LDA": 2.252, "PBE0": 4.045, "ωB97M-V": 4.096, "Hartree–Fock": 7.44, "MP2": 3.372, "CCSD(T)": 4.097, "ZBL": 15.54, "Kr–C": 14.43, "Molière": 19.25}, {"distance_Å": 1.5, "r²SCAN": -0.046, "LDA": -1.829, "PBE0": -0.149, "ωB97M-V": -0.097, "Hartree–Fock": 3.133, "MP2": -0.777, "CCSD(T)": -0.127, "ZBL": 11.3, "Kr–C": 10.23, "Molière": 13.44}, {"distance_Å": 1.6, "r²SCAN": -2.575, "LDA": -4.241, "PBE0": -2.635, "ωB97M-V": -2.565, "Hartree–Fock": 0.592, "MP2": -3.22, "CCSD(T)": -2.639, "ZBL": 8.311, "Kr–C": 7.299, "Molière": 9.423}, {"distance_Å": 1.8, "r²SCAN": -4.607, "LDA": -6.139, "PBE0": -4.586, "ωB97M-V": -4.453, "Hartree–Fock": -1.44, "MP2": -5.099, "CCSD(T)": -4.653, "ZBL": 4.645, "Kr–C": 3.769, "Molière": 4.685}], "closest_approach": {"about": "The turning point of a head-on collision with that energy in the centre-of-mass frame, by interpolating each method's energies.", "values": [{"energy_eV": 1, "distance_Å": {"r²SCAN": 1.47, "LDA": 1.426, "PBE0": 1.467, "ωB97M-V": 1.468, "Hartree–Fock": 1.579, "MP2": 1.451, "CCSD(T)": 1.468, "ZBL": 2.397, "Kr–C": 2.215, "Molière": 2.254}, "formulas'_errors_in_%_of_r²SCAN's_distance": {"ZBL": 63.1, "Kr–C": 50.6, "Molière": 53.3}, "of_the_methods_but_Hartree–Fock": {"spread_in_%_of_r²SCAN's_distance": 3.0, "against_ZBL": "all stop the atoms closer together"}}, {"energy_eV": 3, "distance_Å": {"r²SCAN": 1.424, "LDA": 1.386, "PBE0": 1.421, "ωB97M-V": 1.422, "Hartree–Fock": 1.504, "MP2": 1.407, "CCSD(T)": 1.422, "ZBL": 1.96, "Kr–C": 1.87, "Molière": 1.93}, "formulas'_errors_in_%_of_r²SCAN's_distance": {"ZBL": 37.6, "Kr–C": 31.4, "Molière": 35.5}, "of_the_methods_but_Hartree–Fock": {"spread_in_%_of_r²SCAN's_distance": 2.7, "against_ZBL": "all stop the atoms closer together"}}, {"energy_eV": 10, "distance_Å": {"r²SCAN": 1.312, "LDA": 1.286, "PBE0": 1.31, "ωB97M-V": 1.31, "Hartree–Fock": 1.357, "MP2": 1.301, "CCSD(T)": 1.311, "ZBL": 1.539, "Kr–C": 1.507, "Molière": 1.583}, "formulas'_errors_in_%_of_r²SCAN's_distance": {"ZBL": 17.3, "Kr–C": 14.8, "Molière": 20.7}, "of_the_methods_but_Hartree–Fock": {"spread_in_%_of_r²SCAN's_distance": 2.0, "against_ZBL": "all stop the atoms closer together"}}, {"energy_eV": 30, "distance_Å": {"r²SCAN": 1.141, "LDA": 1.125, "PBE0": 1.139, "ωB97M-V": 1.14, "Hartree–Fock": 1.165, "MP2": 1.135, "CCSD(T)": 1.141, "ZBL": 1.206, "Kr–C": 1.194, "Molière": 1.279}, "formulas'_errors_in_%_of_r²SCAN's_distance": {"ZBL": 5.6, "Kr–C": 4.6, "Molière": 12.0}, "of_the_methods_but_Hartree–Fock": {"spread_in_%_of_r²SCAN's_distance": 1.4, "against_ZBL": "all stop the atoms closer together"}}, {"energy_eV": 100, "distance_Å": {"r²SCAN": 0.884, "LDA": 0.877, "PBE0": 0.883, "ωB97M-V": 0.885, "Hartree–Fock": 0.893, "MP2": 0.883, "CCSD(T)": 0.885, "ZBL": 0.889, "Kr–C": 0.885, "Molière": 0.962}, "formulas'_errors_in_%_of_r²SCAN's_distance": {"ZBL": 0.6, "Kr–C": 0.1, "Molière": 8.9}, "of_the_methods_but_Hartree–Fock": {"spread_in_%_of_r²SCAN's_distance": 0.9, "against_ZBL": "all stop the atoms closer together"}}, {"energy_eV": 300, "distance_Å": {"r²SCAN": 0.649, "LDA": 0.646, "PBE0": 0.649, "ωB97M-V": 0.649, "Hartree–Fock": 0.652, "MP2": 0.649, "CCSD(T)": 0.65, "ZBL": 0.644, "Kr–C": 0.642, "Molière": 0.696}, "formulas'_errors_in_%_of_r²SCAN's_distance": {"ZBL": -0.8, "Kr–C": -1.0, "Molière": 7.3}, "of_the_methods_but_Hartree–Fock": {"spread_in_%_of_r²SCAN's_distance": 0.5, "against_ZBL": "all stop the atoms farther apart"}}, {"energy_eV": 1000, "distance_Å": {"r²SCAN": 0.4337, "LDA": 0.4326, "PBE0": 0.4336, "ωB97M-V": 0.4338, "Hartree–Fock": 0.4348, "MP2": 0.4339, "CCSD(T)": 0.434, "ZBL": 0.4266, "Kr–C": 0.4264, "Molière": 0.4453}, "formulas'_errors_in_%_of_r²SCAN's_distance": {"ZBL": -1.6, "Kr–C": -1.7, "Molière": 2.7}, "of_the_methods_but_Hartree–Fock": {"spread_in_%_of_r²SCAN's_distance": 0.3, "against_ZBL": "all stop the atoms farther apart"}}, {"energy_eV": 3000, "distance_Å": {"r²SCAN": 0.2746, "LDA": 0.2742, "PBE0": 0.2745, "ωB97M-V": 0.2746, "Hartree–Fock": 0.2749, "MP2": 0.2746, "CCSD(T)": 0.2747, "ZBL": 0.2744, "Kr–C": 0.2726, "Molière": 0.2724}, "formulas'_errors_in_%_of_r²SCAN's_distance": {"ZBL": 0.0, "Kr–C": -0.7, "Molière": -0.8}, "of_the_methods_but_Hartree–Fock": {"spread_in_%_of_r²SCAN's_distance": 0.2, "against_ZBL": "they disagree on the sign"}}]}, "momentum_transfer_cross_section": {"about": "The classical scattering integral of 1 − cos θ over the impact area, at that energy in the centre-of-mass frame, by our own quadrature. A calculated curve counts only where it's positive, so the pair's attraction is left out. The nuclear stopping is the energy that the moving atom loses to one at rest, integrated over the impact area, and so is that area times half its loss in a head-on collision. It's for the elements' mean masses, and leaves out electronic stopping.", "values": [{"energy_eV": 100, "area_Å²": {"r²SCAN": 2.98, "LDA": 2.93, "PBE0": 2.98, "ωB97M-V": 2.99, "Hartree–Fock": 3.05, "MP2": 2.97, "CCSD(T)": 2.99, "ZBL": 3.01, "Kr–C": 2.98, "Molière": 3.5}, "formulas'_errors_in_%_of_r²SCAN's_area": {"ZBL": 1.0, "Kr–C": 0.0, "Molière": 17.3}, "nuclear_stopping": {"C on Te": {"energy_in_the_laboratory_eV": 109, "eV_Å²": {"r²SCAN": 51.3, "ZBL": 51.9}}, "Te on C": {"energy_in_the_laboratory_eV": 1162, "eV_Å²": {"r²SCAN": 545.0, "ZBL": 551.0}}}}, {"energy_eV": 300, "area_Å²": {"r²SCAN": 1.67, "LDA": 1.66, "PBE0": 1.67, "ωB97M-V": 1.68, "Hartree–Fock": 1.69, "MP2": 1.67, "CCSD(T)": 1.68, "ZBL": 1.64, "Kr–C": 1.63, "Molière": 1.94}, "formulas'_errors_in_%_of_r²SCAN's_area": {"ZBL": -1.7, "Kr–C": -2.2, "Molière": 15.9}, "nuclear_stopping": {"C on Te": {"energy_in_the_laboratory_eV": 328, "eV_Å²": {"r²SCAN": 86.3, "ZBL": 84.8}}, "Te on C": {"energy_in_the_laboratory_eV": 3487, "eV_Å²": {"r²SCAN": 917.0, "ZBL": 901.0}}}}, {"energy_eV": 1000, "area_Å²": {"r²SCAN": 0.791, "LDA": 0.786, "PBE0": 0.79, "ωB97M-V": 0.791, "Hartree–Fock": 0.795, "MP2": 0.791, "CCSD(T)": 0.792, "ZBL": 0.76, "Kr–C": 0.759, "Molière": 0.862}, "formulas'_errors_in_%_of_r²SCAN's_area": {"ZBL": -3.9, "Kr–C": -3.9, "Molière": 9.1}, "nuclear_stopping": {"C on Te": {"energy_in_the_laboratory_eV": 1094, "eV_Å²": {"r²SCAN": 136.0, "ZBL": 131.0}}, "Te on C": {"energy_in_the_laboratory_eV": 11624, "eV_Å²": {"r²SCAN": 1450.0, "ZBL": 1390.0}}}}, {"energy_eV": 3000, "area_Å²": {"r²SCAN": 0.34, "LDA": 0.339, "PBE0": 0.34, "ωB97M-V": 0.341, "Hartree–Fock": 0.342, "MP2": 0.341, "CCSD(T)": 0.341, "ZBL": 0.335, "Kr–C": 0.333, "Molière": 0.349}, "formulas'_errors_in_%_of_r²SCAN's_area": {"ZBL": -1.5, "Kr–C": -2.1, "Molière": 2.4}, "nuclear_stopping": {"C on Te": {"energy_in_the_laboratory_eV": 3282, "eV_Å²": {"r²SCAN": 176.0, "ZBL": 173.0}}, "Te on C": {"energy_in_the_laboratory_eV": 34871, "eV_Å²": {"r²SCAN": 1870.0, "ZBL": 1840.0}}}}]}, "electronic_states": {"about": "In r²SCAN. The screening is the energy as a share of the bare nuclei's repulsion. The spin is the excess of electrons with one spin over those with the other, or 2S. Where S² is well over S(S + 1), the determinant mixes several spin states, and its spin needn't be the true ground state's. Other methods' spins are given where their lowest configuration's differs. A dipole is positive if the second atom's end is. The next configuration's energy is over the lowest's, and is given only where one that was run lies within 1 eV. It has to differ in its numbers of σ, π, δ or φ electrons, or of doubly filled orbitals.", "values": [{"distance_Å": 0.15, "screening": 0.342, "electrons": "24 σ, 26 π, 8 δ", "spin": 2, "S²": 2.0, "highest_filled_level_eV": -1.49, "dipole_D": -1.57, "starts_tried": 12}, {"distance_Å": 0.2, "screening": 0.266, "electrons": "24 σ, 26 π, 8 δ", "spin": 2, "S²": 2.01, "highest_filled_level_eV": -4.43, "dipole_D": -1.41, "starts_tried": 8}, {"distance_Å": 0.25, "screening": 0.207, "electrons": "24 σ, 26 π, 8 δ", "spin": 2, "S²": 2.01, "highest_filled_level_eV": -4.9, "dipole_D": -1.7, "starts_tried": 8}, {"distance_Å": 0.3, "screening": 0.163, "electrons": "24 σ, 26 π, 8 δ", "spin": 2, "S²": 2.01, "highest_filled_level_eV": -4.51, "dipole_D": -2.07, "starts_tried": 9}, {"distance_Å": 0.35, "screening": 0.132, "electrons": "24 σ, 26 π, 8 δ", "spin": 2, "S²": 2.01, "highest_filled_level_eV": -3.36, "dipole_D": -2.78, "starts_tried": 10}, {"distance_Å": 0.4, "screening": 0.109, "electrons": "24 σ, 26 π, 8 δ", "spin": 2, "S²": 2.01, "highest_filled_level_eV": -1.62, "dipole_D": -3.8, "next_configuration_eV": 0.59, "starts_tried": 14}, {"distance_Å": 0.45, "screening": 0.091, "electrons": "25 σ, 25 π, 8 δ", "spin": 2, "S²": 2.0, "highest_filled_level_eV": -3.1, "dipole_D": 2.79, "starts_tried": 13}, {"distance_Å": 0.5, "screening": 0.0756, "electrons": "25 σ, 25 π, 8 δ", "spin": 2, "S²": 2.0, "highest_filled_level_eV": -2.5, "dipole_D": 2.83, "starts_tried": 15}, {"distance_Å": 0.6, "screening": 0.0519, "electrons": "25 σ, 25 π, 8 δ", "spin": 2, "S²": 2.0, "highest_filled_level_eV": -2.59, "dipole_D": 2.23, "next_configuration_eV": 0.39, "starts_tried": 16}, {"distance_Å": 0.7, "screening": 0.0361, "electrons": "24 σ, 26 π, 8 δ", "spin": 2, "S²": 2.01, "highest_filled_level_eV": -2.18, "dipole_D": -2.11, "next_configuration_eV": 0.89, "starts_tried": 15}, {"distance_Å": 0.8, "screening": 0.0257, "electrons": "24 σ, 26 π, 8 δ", "spin": 2, "S²": 2.01, "highest_filled_level_eV": -2.61, "dipole_D": -1.72, "next_configuration_eV": 0.87, "starts_tried": 14}, {"distance_Å": 0.9, "screening": 0.0187, "electrons": "24 σ, 26 π, 8 δ", "spin": 2, "S²": 2.01, "highest_filled_level_eV": -2.91, "dipole_D": -1.4, "next_configuration_eV": 0.07, "starts_tried": 13}, {"distance_Å": 1.0, "screening": 0.0134, "electrons": "25 σ, 25 π, 8 δ", "spin": 2, "S²": 2.01, "highest_filled_level_eV": -2.91, "dipole_D": -0.21, "spin_in_other_methods": {"LDA": 0, "PBE0": 0, "ωB97M-V": 0, "MP2": 0, "CCSD(T)": 0}, "next_configuration_eV": 0.19, "starts_tried": 12}, {"distance_Å": 1.1, "screening": 0.00912, "electrons": "26 σ, 24 π, 8 δ", "spin": 0, "S²": 0.0, "highest_filled_level_eV": -3.75, "dipole_D": 2.54, "next_configuration_eV": 0.72, "starts_tried": 8}, {"distance_Å": 1.2, "screening": 0.00574, "electrons": "26 σ, 24 π, 8 δ", "spin": 0, "S²": 0.0, "highest_filled_level_eV": -4.42, "dipole_D": 3.26, "starts_tried": 19}, {"distance_Å": 1.3, "screening": 0.00318, "electrons": "26 σ, 24 π, 8 δ", "spin": 0, "S²": 0.0, "highest_filled_level_eV": -4.95, "dipole_D": 3.58, "starts_tried": 19}, {"distance_Å": 1.4, "screening": 0.00131, "electrons": "26 σ, 24 π, 8 δ", "spin": 0, "S²": 0.0, "highest_filled_level_eV": -5.39, "dipole_D": 3.65, "starts_tried": 19}, {"distance_Å": 1.5, "screening": -1.53e-05, "electrons": "26 σ, 24 π, 8 δ", "spin": 0, "S²": 0.0, "highest_filled_level_eV": -5.77, "dipole_D": 3.57, "starts_tried": 19}, {"distance_Å": 1.6, "screening": -0.000917, "electrons": "26 σ, 24 π, 8 δ", "spin": 0, "S²": 0.0, "highest_filled_level_eV": -6.13, "dipole_D": 3.38, "starts_tried": 19}, {"distance_Å": 1.8, "screening": -0.00185, "electrons": "26 σ, 24 π, 8 δ", "spin": 0, "S²": 0.0, "highest_filled_level_eV": -6.74, "dipole_D": 2.83, "starts_tried": 19}]}, "convergence_with_the_basis": [{"distance_Å": 0.3, "r²SCAN_eV": {"double_zeta": 2450.7, "triple_zeta": 2440.2, "quadruple_zeta": 2439.1}, "triple_over_quadruple_in_%": 0.0}, {"distance_Å": 0.7, "r²SCAN_eV": {"double_zeta": 234.8, "triple_zeta": 231.5, "quadruple_zeta": 231.1}, "triple_over_quadruple_in_%": 0.2}, {"distance_Å": 1.1, "r²SCAN_eV": {"double_zeta": 37.96, "triple_zeta": 37.27, "quadruple_zeta": 37.17}, "triple_over_quadruple_in_%": 0.3}, {"distance_Å": 1.4, "r²SCAN_eV": {"double_zeta": 4.435, "triple_zeta": 4.197, "quadruple_zeta": 4.175}, "triple_over_quadruple_in_%": 0.5}], "against_VASP": {"about": "How close VASP's PAW files can come. These are other runs than those above: r²SCAN without spin and with Fermi smearing of 0.3 eV, for the pair and its atoms, so that both codes treat spin and occupations alike. The values are free energies. VASP had its PBE-made files, a cubic box of 11 Å and the stated cutoff. Its error is against PySCF with all electrons, and includes those of its frozen cores, its overlapping spheres, its cutoff and its box, and that of PySCF's basis. The box's reached 3.5% in tests with Cs, at 3 eV. VASP's error is given as a percentage only where the all-electron repulsion is over 3 eV. A null is a run that didn't converge or finish, as VASP's may not where its spheres overlap far.", "values": [{"distance_Å": 0.7, "all_electrons_eV": 230.5, "VASP_eV": {"C and Te at 400 eV": 158.8, "C_h_GW and Te_sv_GW at 900 eV": 209.9}, "error_in_%": {"C and Te at 400 eV": -31.1, "C_h_GW and Te_sv_GW at 900 eV": -9.0}}, {"distance_Å": 0.8, "all_electrons_eV": 143.3, "VASP_eV": {"C and Te at 400 eV": 113.0, "C_h_GW and Te_sv_GW at 900 eV": 135.6}, "error_in_%": {"C and Te at 400 eV": -21.2, "C_h_GW and Te_sv_GW at 900 eV": -5.4}}, {"distance_Å": 0.9, "all_electrons_eV": 92.0, "VASP_eV": {"C and Te at 400 eV": 79.03, "C_h_GW and Te_sv_GW at 900 eV": 90.1}, "error_in_%": {"C and Te at 400 eV": -14.1, "C_h_GW and Te_sv_GW at 900 eV": -2.1}}, {"distance_Å": 1.0, "all_electrons_eV": 58.94, "VASP_eV": {"C and Te at 400 eV": 53.31, "C_h_GW and Te_sv_GW at 900 eV": 58.74}, "error_in_%": {"C and Te at 400 eV": -9.6, "C_h_GW and Te_sv_GW at 900 eV": -0.3}}, {"distance_Å": 1.1, "all_electrons_eV": 36.09, "VASP_eV": {"C and Te at 400 eV": 33.95, "C_h_GW and Te_sv_GW at 900 eV": 36.13}, "error_in_%": {"C and Te at 400 eV": -5.9, "C_h_GW and Te_sv_GW at 900 eV": 0.1}}, {"distance_Å": 1.2, "all_electrons_eV": 20.38, "VASP_eV": {"C and Te at 400 eV": 19.8, "C_h_GW and Te_sv_GW at 900 eV": 20.38}, "error_in_%": {"C and Te at 400 eV": -2.9, "C_h_GW and Te_sv_GW at 900 eV": 0.0}}, {"distance_Å": 1.3, "all_electrons_eV": 9.891, "VASP_eV": {"C and Te at 400 eV": 9.9, "C_h_GW and Te_sv_GW at 900 eV": 9.869}, "error_in_%": {"C and Te at 400 eV": 0.1, "C_h_GW and Te_sv_GW at 900 eV": -0.2}}, {"distance_Å": 1.4, "all_electrons_eV": 3.106, "VASP_eV": {"C and Te at 400 eV": 3.272, "C_h_GW and Te_sv_GW at 900 eV": 3.082}, "error_in_%": {"C and Te at 400 eV": 5.4, "C_h_GW and Te_sv_GW at 900 eV": -0.8}}, {"distance_Å": 1.5, "all_electrons_eV": -1.135, "VASP_eV": {"C and Te at 400 eV": -0.981, "C_h_GW and Te_sv_GW at 900 eV": -1.155}}, {"distance_Å": 1.6, "all_electrons_eV": -3.662, "VASP_eV": {"C and Te at 400 eV": -3.569, "C_h_GW and Te_sv_GW at 900 eV": -3.679}}, {"distance_Å": 1.8, "all_electrons_eV": -5.693, "VASP_eV": {"C and Te at 400 eV": -5.69, "C_h_GW and Te_sv_GW at 900 eV": -5.703}}, {"distance_Å": 2.0, "all_electrons_eV": -5.703, "VASP_eV": {"C and Te at 400 eV": -5.718, "C_h_GW and Te_sv_GW at 900 eV": -5.708}}]}, "run_times": ["a free atom's levels in PySCF, in r²SCAN and then Hartree–Fock, to choose its frozen core, 2 runs (1 atoms): 2 to 5 s each on 16 vCPUs (AMD EPYC).", "all-electron runs of a free atom in PySCF: a search of its configurations in r²SCAN, and then LDA, PBE0, ωB97M-V, Hartree–Fock, MP2 and CCSD(T), 2 runs (1 atoms): 6 to 182 s each on 16 vCPUs (AMD EPYC).", "all-electron runs of the pair at each distance in PySCF: a search of its configurations in r²SCAN, and then LDA, PBE0, ωB97M-V, Hartree–Fock, MP2 and CCSD(T) (2 atoms): 2,310 s on 32 vCPUs (Intel Xeon).", "a search of the pair's configurations, in all-electron Hartree–Fock in PySCF (2 atoms): 202 s on 16 vCPUs (AMD EPYC).", "all-electron r²SCAN single points without spin in PySCF, of the pair and its atoms (2 atoms): 66 s on 16 vCPUs (Intel Xeon)."]}